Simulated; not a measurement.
{"subject": "A step of wet etching: the Si–O bond of Si(OH)₃–OSiH₃, attacked in water by HF₂⁻ with NH₄⁺, with 3 further water molecules", "context": "The cluster is a free molecule that stands for one site of SiO₂, with no lattice to hold it. The etchant is met in buffered HF. Clusters and etchants are crossed systematically, so this needn't be a workable etch, and one step's rate isn't a film's etch rate.", "cluster_smiles": "O[Si:1](O)(O)[O:2][SiH3]", "etchant_smiles": "[F-:3].F.[NH4+]", "numbered_atoms": "1 is the centre, 2 leaves it, and 3 or an atom like it attacks. Protons on N, O, S and halogens are free to move, so the names are of the starting forms.", "total_charge": 0, "method": {"search": "A learned potential (OrbMol-v2), with a correction for the solvent that we fitted to DFT, searched at random for the complexes, intermediates and saddles, with protons passing directly or by way of the other molecules. It kept only paths on which the named etchant breaks the named bond, though a water may bind the centre too, and which leave the cluster's other bonds whole. So an attack by another of the molecules, on another bond or on a capping group may be faster. Most of that search ran on a quicker network that we taught to copy the potential, which then refined the lowest. All structures are closed shells, so no path by way of radicals, or of the solid's own electrons and holes, was searched.", "structures_and_vibrations": "B3LYP-D4 in PySCF, in a C-PCM continuum of water with SMD's radii (but at least 2 Å for metals), then converged the lowest candidates, followed each saddle downhill to both its ends by relaxations in short steps, and gave the vibrations, by differences of its forces. Its basis is def2-SVP on H to F, and def2-TZVP on heavier atoms without the main groups' f functions, with diffuse functions on N, chalcogens and halogens. Every structure, vibration and energy here is from DFT or beyond. ", "energies": "Final energies are single points by PySCF, in the def2-TZVPD basis with density fitting, in SMD's continuum of water at 25 °C, with SMD18's radii for Br and I and at least 2 Å for each metal. Elements past Kr have def2's scalar-relativistic core potentials, and there is no other relativity, no spin–orbit coupling and no counterpoise correction. The second continuum is C-PCM, with 1.2 times the van der Waals radii (1.32 Å for H, and at least 2.4 Å for metals) and no surface tensions. The values in a vacuum are on the same structures. There most ions with two or more negative charges don't bind their last electrons, which only the basis holds in. CCSD(T) is a composite estimate of its basis limit in a vacuum, with ωB97M-V's solvation energy added: Hartree–Fock in quadruple zeta, MP2's correlation extrapolated from triple and quadruple zeta (both by PySCF), and Psi4's DLPNO-CCSD(T) less its local MP2 in triple zeta, with its normal cut-offs, but for a tight one on pairs and looser ones on triples. The bases are jun-cc-pV(n+d)Z for H, B to F and Al to Cl, cc-pwCVnZ for the d block, and aug-cc-pwCVnZ less its highest diffuse shell for the heavier p block, with core potentials from Cu on. The d block's outer cores and the heavier p block's d shells are correlated, and other cores are frozen. On 14 small reactions of ours, the local approximation was 0.014 eV (0.6% of their mean size) from canonical CCSD(T) on average, and at most 0.04 eV (3%), and bound every complex a little too weakly.", "charges_and_bond_orders": "Charges, Wiberg's bond orders (both in intrinsic atomic orbitals) and frontier levels are ωB97M-V's in SMD. Atoms are numbered by their lines in that point's own structure, and angles are in degrees.", "free_energies": "A free energy adds to each method's energy the zero-point and thermal terms of a rigid rotor and harmonic oscillator, with Grimme's free-rotor entropy for soft modes, at 1 mol/L. Each state is the lowest arrangement that was found for it, with no symmetry number or entropy of conformers, so values are for one bond. Changes of conformer and of hydrogen bonds, the moves of protons away from an intermediate's centre or within the reactants' and products' complexes, and a metal's uptake of water are all taken to be fast.", "barriers_and_rates": "The barrier is the largest rise in free energy along the path, from the separate reactants, their complex, or any intermediate that is reached before that rise's top. B3LYP-D4, with estimated thermal terms, judges which minima off the path are so reached. But where such a minimum seemed deep enough to raise the barrier, and its way in lay within about 30 kJ/mol of that top, ωB97M-V at 25 °C settles it for all methods. Every method's barrier is along the path that is lowest by ωB97M-V, which needn't be its own lowest. Rates are Eyring's, with no tunnelling or recrossing. The continuum is that of pure water at 25 °C at every temperature, which is a rough stand-in for a hot or concentrated bath, and its own entropy is counted in the energy. Bringing molecules together costs a gas's entropy here, so a barrier from the separate reactants probably grows too fast with temperature, by roughly 15 kJ/mol in 100 K, and these rates give no reliable activation energy."}, "known_errors": "These calculations missed their check against measurements, in every method. On 31 measured rates of molecules in water, ωB97M-V's barriers are 13 kJ/mol (17%) off on average, which is over a hundredfold in rate. It orders 49 of 53 clearly different pairs of molecules' rates rightly, but its differences are about as far off as the measured ones are large. Against 19 etch rates of Si, Ge and their compounds, each taken as one site's barrier, it's 27 kJ/mol (30%) off, and orders only 16 of 21 clear pairs rightly, so it doesn't predict selectivities. Its 22 activation energies are 30 kJ/mol (51%) too low on average. No molecule tested an oxidation, fluoride's attack on Si, or any bond of Si or Ge but Si–O, and nothing tested HfO₂, ZrO₂, a low-k film or any III–V compound but AlN. For Si–O bonds, ωB97M-V's barriers are 13 kJ/mol (19%) too high on average for four methylsiloxanes with H₃O⁺ and OH⁻, but 30 (30%) too low against six etch rates of silica. In our own tests, three new searches in place of the one, with an earlier and less thorough way of following them up, moved 102 barriers by 4 kJ/mol (6%) on average, 13 of them by over 10, and by at most 26. Converging and vibrating the structures again in a triple-zeta basis on every atom moved 21 smaller cases' barriers by 1.2 kJ/mol (1.4%) on average, and by at most 4. The forces leave out the grid's response. Adding it, on a finer grid, moved 34 structures' free energies by 0.3 kJ/mol on average (0.4% of a typical barrier), and by at most 3.", "separate_reactants": {"about": "The zero of every level is the cluster alone at 1 mol/L, and the etchant together with its waters at 1 mol/L, each in the continuum. That leaves out the coming together of HF₂⁻ and NH₄⁺ from a dilute bath, whose free energy is +11 kJ/mol by ωB97M-V at 1 mol/L, from three waters round each.", "cluster": {"centre": "Si2", "centre's_charge": 1.97, "centre's_neighbours": [{"atoms": "Si2–O5", "group": "O(Si), which leaves", "length_ang": 1.618, "bond_order": 0.72, "charge": -1.03, "hydrogen_bonds_accepted": 0}, {"atoms": "Si2–O1", "group": "OH", "length_ang": 1.633, "bond_order": 0.75, "charge": -0.91, "hydrogen_bonds_accepted": 0, "angle_from_the_leaving_atom": 112}, {"atoms": "Si2–O3", "group": "OH", "length_ang": 1.638, "bond_order": 0.75, "charge": -0.92, "hydrogen_bonds_accepted": 0, "angle_from_the_leaving_atom": 105}, {"atoms": "Si2–O4", "group": "OH", "length_ang": 1.633, "bond_order": 0.75, "charge": -0.91, "hydrogen_bonds_accepted": 0, "angle_from_the_leaving_atom": 112}], "highest_filled_eV": -11.136, "lowest_empty_eV": 0.59}, "etchant_with_its_waters": {"molecules": "HF₂⁻ + NH₄⁺ + 3 H₂O", "highest_filled_eV": -11.541}}, "mechanism": "associative: the centre takes a new group, and the bond breaks afterwards", "lowest_path_found": [{"point": "the reactants' complex", "molecules": "Si₂H₆O₄ + HF₂⁻ + NH₄⁺ + 3 H₂O", "free_energy_at_25_C_kJ_per_mol": {"ωB97M-V": 10.3, "PBE0-D3(BJ)": 5.8, "r²SCAN-D4": 1.9, "LC-ωPBE-D3(BJ)": 13.9, "ωB97M-V in C-PCM": 11.7}, "energy_without_thermal_terms_by_ωB97M-V_kJ_per_mol": -58.9, "centre": "Si2", "centre's_charge": 1.93, "centre's_neighbours": [{"atoms": "Si2–O5", "group": "O(Si), which leaves", "length_ang": 1.621, "bond_order": 0.73, "charge": -1.02, "hydrogen_bonds_accepted": 0}, {"atoms": "Si2–O1", "group": "OH", "length_ang": 1.639, "bond_order": 0.74, "charge": -0.92, "hydrogen_bonds_accepted": 1, "angle_from_the_leaving_atom": 112}, {"atoms": "Si2–O3", "group": "OH", "length_ang": 1.643, "bond_order": 0.73, "charge": -0.91, "hydrogen_bonds_accepted": 1, "angle_from_the_leaving_atom": 107}, {"atoms": "Si2–O4", "group": "OH", "length_ang": 1.629, "bond_order": 0.78, "charge": -0.93, "hydrogen_bonds_accepted": 0, "angle_from_the_leaving_atom": 107}]}, {"point": "saddle 1", "what": "Between the two ends of its descents, Si2–F7 forms.", "unstable_mode_per_cm": "154i", "that_mode_mostly_changes": ["Si2–F7"], "free_energy_at_25_C_kJ_per_mol": {"ωB97M-V": 49.9, "PBE0-D3(BJ)": 51.9, "r²SCAN-D4": 42.8, "LC-ωPBE-D3(BJ)": 53.8, "ωB97M-V in C-PCM": 52.1}, "energy_without_thermal_terms_by_ωB97M-V_kJ_per_mol": -20.9, "centre": "Si2", "centre's_charge": 1.9, "centre's_neighbours": [{"atoms": "Si2–O5", "group": "O(Si), which leaves", "length_ang": 1.68, "bond_order": 0.62, "charge": -1.02, "hydrogen_bonds_accepted": 1}, {"atoms": "Si2–O1", "group": "OH", "length_ang": 1.667, "bond_order": 0.69, "charge": -0.88, "hydrogen_bonds_accepted": 1, "angle_from_the_leaving_atom": 97}, {"atoms": "Si2–O3", "group": "OH", "length_ang": 1.639, "bond_order": 0.76, "charge": -0.91, "hydrogen_bonds_accepted": 0, "angle_from_the_leaving_atom": 99}, {"atoms": "Si2–O4", "group": "OH", "length_ang": 1.65, "bond_order": 0.74, "charge": -0.91, "hydrogen_bonds_accepted": 0, "angle_from_the_leaving_atom": 97}, {"atoms": "Si2–F7", "group": "F", "length_ang": 2.207, "bond_order": 0.22, "charge": -0.66, "hydrogen_bonds_accepted": 2, "angle_from_the_leaving_atom": 175}]}, {"point": "intermediate 1", "what": "an adduct", "molecules": "Si₂H₆O₄F⁻ + HF + NH₄⁺ + 3 H₂O", "free_energy_at_25_C_kJ_per_mol": {"ωB97M-V": 34.5, "PBE0-D3(BJ)": 34.3, "r²SCAN-D4": 28.8, "LC-ωPBE-D3(BJ)": 36.2, "ωB97M-V in C-PCM": 36.1}, "energy_without_thermal_terms_by_ωB97M-V_kJ_per_mol": -44.6, "centre": "Si2", "centre's_charge": 1.9, "centre's_neighbours": [{"atoms": "Si2–O5", "group": "O(Si), which leaves", "length_ang": 1.763, "bond_order": 0.53, "charge": -1.02, "hydrogen_bonds_accepted": 1}, {"atoms": "Si2–O1", "group": "OH", "length_ang": 1.699, "bond_order": 0.64, "charge": -0.86, "hydrogen_bonds_accepted": 2, "angle_from_the_leaving_atom": 90}, {"atoms": "Si2–O3", "group": "OH", "length_ang": 1.675, "bond_order": 0.71, "charge": -0.92, "hydrogen_bonds_accepted": 0, "angle_from_the_leaving_atom": 93}, {"atoms": "Si2–O4", "group": "OH", "length_ang": 1.692, "bond_order": 0.66, "charge": -0.88, "hydrogen_bonds_accepted": 1, "angle_from_the_leaving_atom": 89}, {"atoms": "Si2–F7", "group": "F", "length_ang": 1.73, "bond_order": 0.48, "charge": -0.66, "hydrogen_bonds_accepted": 0, "angle_from_the_leaving_atom": 178}]}, {"point": "saddle 2", "what": "Between the two ends of its descents, H22 moves from F8 to O5.", "unstable_mode_per_cm": "72i", "that_mode_mostly_changes": ["O5–H22", "F8–H22"], "free_energy_at_25_C_kJ_per_mol": {"ωB97M-V": 32.2, "PBE0-D3(BJ)": 35.3, "r²SCAN-D4": 27.2, "LC-ωPBE-D3(BJ)": 36.1, "ωB97M-V in C-PCM": 32.1}, "energy_without_thermal_terms_by_ωB97M-V_kJ_per_mol": -37.7, "note": "By ωB97M-V, with the thermal terms, it lies under a neighbouring minimum, and so is no barrier from that side.", "centre": "Si2", "centre's_charge": 1.91, "centre's_neighbours": [{"atoms": "Si2–O5", "group": "OH(Si), which leaves", "length_ang": 1.865, "bond_order": 0.42, "charge": -0.93, "hydrogen_bonds_accepted": 0}, {"atoms": "Si2–O1", "group": "OH", "length_ang": 1.668, "bond_order": 0.7, "charge": -0.9, "hydrogen_bonds_accepted": 0, "angle_from_the_leaving_atom": 86}, {"atoms": "Si2–O3", "group": "OH", "length_ang": 1.665, "bond_order": 0.7, "charge": -0.89, "hydrogen_bonds_accepted": 1, "angle_from_the_leaving_atom": 91}, {"atoms": "Si2–O4", "group": "OH", "length_ang": 1.681, "bond_order": 0.68, "charge": -0.89, "hydrogen_bonds_accepted": 1, "angle_from_the_leaving_atom": 90}, {"atoms": "Si2–F7", "group": "F", "length_ang": 1.698, "bond_order": 0.51, "charge": -0.65, "hydrogen_bonds_accepted": 0, "angle_from_the_leaving_atom": 178}], "other_changing_bonds": [{"atoms": "O5–H22", "length_ang": 1.22, "bond_order": 0.4}, {"atoms": "F8–H22", "length_ang": 1.131, "bond_order": 0.41}]}, {"point": "intermediate 2", "what": "an adduct", "molecules": "Si₂H₇O₄F + F⁻ + NH₄⁺ + 3 H₂O", "free_energy_at_25_C_kJ_per_mol": {"ωB97M-V": 35.3, "PBE0-D3(BJ)": 38.2, "r²SCAN-D4": 30.3, "LC-ωPBE-D3(BJ)": 38.9, "ωB97M-V in C-PCM": 35.1}, "energy_without_thermal_terms_by_ωB97M-V_kJ_per_mol": -36.4, "centre": "Si2", "centre's_charge": 1.92, "centre's_neighbours": [{"atoms": "Si2–O5", "group": "OH(Si), which leaves", "length_ang": 1.916, "bond_order": 0.38, "charge": -0.89, "hydrogen_bonds_accepted": 0}, {"atoms": "Si2–O1", "group": "OH", "length_ang": 1.663, "bond_order": 0.71, "charge": -0.9, "hydrogen_bonds_accepted": 0, "angle_from_the_leaving_atom": 84}, {"atoms": "Si2–O3", "group": "OH", "length_ang": 1.658, "bond_order": 0.72, "charge": -0.9, "hydrogen_bonds_accepted": 1, "angle_from_the_leaving_atom": 91}, {"atoms": "Si2–O4", "group": "OH", "length_ang": 1.674, "bond_order": 0.69, "charge": -0.89, "hydrogen_bonds_accepted": 1, "angle_from_the_leaving_atom": 89}, {"atoms": "Si2–F7", "group": "F", "length_ang": 1.686, "bond_order": 0.52, "charge": -0.64, "hydrogen_bonds_accepted": 0, "angle_from_the_leaving_atom": 178}]}, {"point": "saddle 3", "what": "Between the two ends of its descents, Si2–O5 breaks.", "unstable_mode_per_cm": "138i", "that_mode_mostly_changes": ["Si2–O5"], "free_energy_at_25_C_kJ_per_mol": {"ωB97M-V": 40.4, "PBE0-D3(BJ)": 47.1, "r²SCAN-D4": 35.3, "LC-ωPBE-D3(BJ)": 47.8, "ωB97M-V in C-PCM": 43.0}, "energy_without_thermal_terms_by_ωB97M-V_kJ_per_mol": -35.8, "centre": "Si2", "centre's_charge": 1.94, "centre's_neighbours": [{"atoms": "Si2–O5", "group": "OH(Si), which leaves", "length_ang": 2.235, "bond_order": 0.21, "charge": -0.87, "hydrogen_bonds_accepted": 0}, {"atoms": "Si2–O1", "group": "OH", "length_ang": 1.652, "bond_order": 0.72, "charge": -0.9, "hydrogen_bonds_accepted": 0, "angle_from_the_leaving_atom": 78}, {"atoms": "Si2–O3", "group": "OH", "length_ang": 1.631, "bond_order": 0.78, "charge": -0.93, "hydrogen_bonds_accepted": 0, "angle_from_the_leaving_atom": 86}, {"atoms": "Si2–O4", "group": "OH", "length_ang": 1.644, "bond_order": 0.73, "charge": -0.91, "hydrogen_bonds_accepted": 1, "angle_from_the_leaving_atom": 85}, {"atoms": "Si2–F7", "group": "F", "length_ang": 1.655, "bond_order": 0.55, "charge": -0.63, "hydrogen_bonds_accepted": 0, "angle_from_the_leaving_atom": 177}]}, {"point": "the products' complex", "molecules": "SiH₃O₃F + SiH₄O + F⁻ + NH₄⁺ + 3 H₂O", "free_energy_at_25_C_kJ_per_mol": {"ωB97M-V": 14.0, "PBE0-D3(BJ)": 5.5, "r²SCAN-D4": 2.2, "LC-ωPBE-D3(BJ)": 15.9, "ωB97M-V in C-PCM": 13.6}, "energy_without_thermal_terms_by_ωB97M-V_kJ_per_mol": -56.2, "centre": "Si2", "centre's_charge": 1.99, "centre's_neighbours": [{"atoms": "Si2–O5", "group": "OH(Si), which leaves", "length_ang": 3.593, "bond_order": 0, "charge": -0.91, "hydrogen_bonds_accepted": 1}, {"atoms": "Si2–O1", "group": "OH", "length_ang": 1.622, "bond_order": 0.78, "charge": -0.94, "hydrogen_bonds_accepted": 0}, {"atoms": "Si2–O3", "group": "OH", "length_ang": 1.617, "bond_order": 0.79, "charge": -0.94, "hydrogen_bonds_accepted": 0}, {"atoms": "Si2–O4", "group": "OH", "length_ang": 1.628, "bond_order": 0.76, "charge": -0.92, "hydrogen_bonds_accepted": 1}, {"atoms": "Si2–F7", "group": "F", "length_ang": 1.613, "bond_order": 0.61, "charge": -0.59, "hydrogen_bonds_accepted": 0}]}], "barrier": {"at_25_C_kJ_per_mol": {"ωB97M-V": 49.9}, "range_over_the_methods_kJ_per_mol": 11.0, "that_range_as_percent_of_ωB97M-V's_barrier": 22, "by_ωB97M-V_it_runs": "from the separate reactants to saddle 1", "its_parts_by_ωB97M-V_kJ_per_mol": {"energy_in_a_vacuum": -23.9, "the_continuum": 2.9, "zero_point_energy": 14.1, "thermal_enthalpy": -3.7, "minus_T_times_entropy": 60.5}, "the_same_rise_by_the_structures'_B3LYP-D4_kJ_per_mol": 54.3}, "rates": [{"celsius": 25, "barrier_by_ωB97M-V_kJ_per_mol": 49.9, "log10_of_the_rate_per_second_with_1_mol_per_L_of_etchant_with_its_parts_together": {"ωB97M-V": 4.0, "PBE0-D3(BJ)": 3.7, "r²SCAN-D4": 5.3, "LC-ωPBE-D3(BJ)": 3.4, "ωB97M-V in C-PCM": 3.7}}, {"celsius": 80, "barrier_by_ωB97M-V_kJ_per_mol": 61.4, "log10_of_the_rate_per_second_with_1_mol_per_L_of_etchant_with_its_parts_together": {"ωB97M-V": 3.8, "PBE0-D3(BJ)": 3.5, "r²SCAN-D4": 4.8, "LC-ωPBE-D3(BJ)": 3.2, "ωB97M-V in C-PCM": 3.5}}], "net_reaction": {"about": "That bond's reaction with the neutral reagent, between separate molecules in the continuum with no explicit water, each at 1 mol/L but for water, which is pure. Against eight measured equilibria, ωB97M-V's net reactions are 28 kJ/mol (109%) too favourable for the four in which HF replaces a borate's OH, and 6 (47%) off on average for the rest. Against the NBS tables (Wagman et al., J. Phys. Chem. Ref. Data 11, Suppl. 2, 1982), ωB97M-V in SMD hydrates a lone HF 14 kJ/mol (43%) too weakly, and a water 4 kJ/mol (16%) too strongly, which by itself makes the side with HF too high.", "smiles": "F + O[Si](O)(O)O[SiH3] >> O[SiH3] + O[Si](O)(O)F", "free_energy_at_25_C_kJ_per_mol": {"ωB97M-V": -29.5, "PBE0-D3(BJ)": -27.8, "r²SCAN-D4": -32.4, "LC-ωPBE-D3(BJ)": -26.5, "CCSD(T)": -28.0, "ωB97M-V in C-PCM": -26.4}, "energy_without_thermal_terms_by_ωB97M-V_kJ_per_mol": -22.8}, "other_saddles_or_held_points": {"about": "These are the structures' own B3LYP-D4 energies, with no thermal terms, above the reactants' complex. None is on the paths above.", "list": [{"between": ["intermediate 1", "an adduct"], "is_a_saddle": true, "energy_kJ_per_mol": 52.1, "changing_bonds_ang": ["O–Si 1.87", "O–H 1.14", "F–H 1.21"]}, {"between": ["the reactants' complex", "an adduct"], "is_a_saddle": true, "energy_kJ_per_mol": 64.9, "changing_bonds_ang": ["O–H 1.39", "Si–F 2.34", "F–H 1.02"]}]}, "starts_in_the_search": 10282, "series": ["Si–OSiH₃, with OH or F on the centre, in which what changes is the number of F groups on the centre", "Si–OSiH₃, with OH or OSiH₃ on the centre, in which what changes is the number of OSiH₃ groups on the centre", "Si(OH)₂–OSiH₃, with OH or O⁻ on the centre, in which what changes is the number of O⁻ groups on the centre", "Si(OH)₃ bound to another Si through O, in which what changes is the group that leaves", "Si–OSiH₃, with OH or CH₃ on the centre, in which what changes is the number of CH₃ groups on the centre", "Si–OSiH₃, with OH or H on the centre, in which what changes is the number of H groups on the centre", "Si–OSiH₃, with OH or NH₂ on the centre, in which what changes is the number of NH₂ groups on the centre", "Si(OH)₃ bound to SiH₃ through a bridge, in which what changes is the bridge", "Si(OH)₃–OSiH₃ with each etchant"], "structures_ang": {"the separate cluster": ["O -1.291 1.929 0.038", "Si -0.788 0.436 0.470", "O 0.247 0.451 1.739", "O -2.203 -0.311 0.795", "O 0.019 -0.307 -0.720", "Si 1.414 -0.958 -1.309", "H -0.630 2.605 -0.171", "H -0.037 0.858 2.571", "H -2.192 -1.245 1.052", "H 2.207 0.100 -1.977", "H 2.203 -1.549 -0.201", "H 1.050 -2.008 -2.287"], "the reactants' complex": ["O -0.662 0.099 -1.080", "Si -0.774 -1.120 0.009", "O 0.581 -1.177 0.935", "O -2.129 -0.913 0.891", "O -0.901 -2.561 -0.721", "Si -0.429 -3.543 -1.957", "F 1.485 2.584 0.704", "F 0.907 1.041 2.310", "N -1.290 2.682 -0.029", "O -1.755 1.316 2.440", "O 2.919 -1.355 -0.598", "O 1.785 1.004 -1.573", "H 0.256 0.407 -1.344", "H 0.767 -0.378 1.496", "H -2.131 -0.135 1.502", "H -0.940 -4.904 -1.676", "H 1.052 -3.565 -2.044", "H -0.991 -3.046 -3.235", "H 1.233 1.867 1.472", "H -0.316 2.994 0.117", "H -1.690 2.431 0.896", "H -1.258 1.817 -0.604", "H -1.844 3.413 -0.484", "H -2.169 1.459 3.305", "H -0.783 1.257 2.600", "H 2.143 -1.418 0.002", "H 2.802 -2.084 -1.227", "H 2.317 0.219 -1.304", "H 1.818 1.608 -0.802"], "saddle 1": ["O -1.025 0.575 -0.602", "Si -0.384 -0.877 -0.091", "O -1.441 -2.044 0.364", "O 1.138 -0.867 0.546", "O 0.033 -1.472 -1.606", "Si -0.626 -2.592 -2.620", "F -0.836 0.049 1.861", "F 1.844 3.153 0.150", "N 0.433 2.329 2.423", "O -2.609 -1.554 2.868", "O 2.168 -0.015 -2.687", "O 0.859 2.164 -1.776", "H -1.389 1.094 0.132", "H -1.896 -1.977 1.231", "H 1.168 -0.536 1.456", "H -0.480 -3.961 -2.067", "H 0.110 -2.504 -3.903", "H -2.064 -2.315 -2.857", "H 1.428 2.709 -0.719", "H -0.236 3.061 2.685", "H 0.960 2.633 1.578", "H 1.090 2.191 3.199", "H -0.082 1.429 2.228", "H -1.942 -0.840 2.710", "H -2.239 -2.098 3.579", "H 1.490 -0.617 -2.306", "H 2.985 -0.223 -2.208", "H 1.451 1.457 -2.152", "H 0.091 1.650 -1.417"], "intermediate 1": ["O -0.770 -0.966 -1.143", "Si -1.333 -1.226 0.438", "O -0.995 -2.686 1.184", "O -2.274 -0.031 1.181", "O 0.117 -0.448 1.073", "Si 0.353 0.417 2.452", "F -2.769 -1.943 -0.206", "F 2.911 1.467 -0.735", "N 0.165 1.668 -1.491", "O 1.508 -2.186 -2.177", "O 2.511 -0.793 -0.094", "O -1.924 2.560 0.220", "H -1.425 -1.227 -1.809", "H -0.163 -2.683 1.678", "H -3.227 -0.184 1.100", "H 1.817 0.454 2.696", "H -0.305 -0.226 3.619", "H -0.131 1.813 2.340", "H 1.620 -0.739 0.350", "H 0.075 2.047 -2.439", "H -0.099 0.659 -1.484", "H 1.145 1.767 -1.173", "H -0.496 2.161 -0.851", "H 0.654 -1.790 -1.885", "H 1.672 -1.815 -3.057", "H 2.766 0.459 -0.458", "H 2.326 -1.325 -0.911", "H -1.656 3.123 0.962", "H -2.072 1.672 0.622"], "saddle 2": ["O 2.642 1.024 -1.314", "Si 1.223 0.198 -1.020", "O 1.126 -0.905 0.224", "O -0.168 0.518 -1.907", "O 0.797 1.603 0.129", "Si 1.791 2.863 0.591", "F 1.616 -1.043 -2.110", "F -1.239 1.484 1.296", "N -2.001 -1.635 -1.472", "O 0.282 -0.263 2.775", "O -0.081 -3.306 -0.191", "O -3.173 -0.332 0.744", "H 3.247 0.591 -1.933", "H 0.893 -0.594 1.130", "H -0.659 1.303 -1.623", "H 3.034 2.372 1.225", "H 1.008 3.622 1.597", "H 2.103 3.758 -0.544", "H -2.472 0.323 0.960", "H -1.381 -2.392 -1.110", "H -2.634 -1.998 -2.190", "H -0.275 1.545 0.708", "H -2.540 -1.230 -0.672", "H -0.358 0.416 2.481", "H 0.921 0.218 3.322", "H 0.481 -3.874 -0.738", "H 0.453 -2.488 -0.030", "H -3.235 -0.899 1.528", "H -1.401 -0.879 -1.857"], "intermediate 2": ["O 2.637 1.039 -1.296", "Si 1.242 0.169 -1.039", "O 1.143 -0.911 0.215", "O -0.149 0.498 -1.911", "O 0.791 1.614 0.137", "Si 1.790 2.884 0.601", "F 1.657 -1.053 -2.124", "F -1.258 1.461 1.322", "N -2.012 -1.638 -1.433", "O 0.222 -0.282 2.718", "O -0.064 -3.323 -0.205", "O -3.155 -0.305 0.763", "H 3.269 0.639 -1.910", "H 0.886 -0.609 1.120", "H -0.640 1.284 -1.634", "H 3.028 2.382 1.232", "H 0.998 3.634 1.605", "H 2.091 3.768 -0.543", "H -2.452 0.357 0.984", "H -1.389 -2.396 -1.079", "H -2.666 -2.006 -2.129", "H -0.181 1.551 0.660", "H -2.529 -1.217 -0.624", "H -0.402 0.406 2.390", "H 0.840 0.193 3.294", "H 0.483 -3.876 -0.782", "H 0.473 -2.507 -0.045", "H -3.236 -0.858 1.555", "H -1.417 -0.895 -1.844"], "saddle 3": ["O 1.785 0.767 -2.474", "Si 0.997 -0.395 -1.606", "O 1.758 -1.111 -0.354", "O -0.647 -0.394 -1.618", "O 0.805 1.379 -0.260", "Si 1.068 2.959 -0.717", "F 1.171 -1.650 -2.671", "F -0.434 0.885 1.876", "N -1.770 -2.609 -0.260", "O 1.972 -0.220 2.228", "O -2.268 1.121 -0.047", "O -1.282 -1.588 2.280", "H 2.071 0.502 -3.361", "H 1.851 -0.683 0.531", "H -1.171 0.253 -1.079", "H 2.510 3.202 -0.942", "H 0.598 3.812 0.403", "H 0.298 3.293 -1.936", "H -0.954 -0.661 2.147", "H -2.775 -2.745 -0.411", "H -1.410 -1.873 -0.906", "H 0.318 1.209 0.612", "H -1.595 -2.288 0.729", "H 2.640 0.468 2.370", "H 1.106 0.251 2.263", "H -1.733 1.058 0.780", "H -3.067 0.600 0.122", "H -0.560 -2.047 2.734", "H -1.283 -3.494 -0.435"], "the products' complex": ["O -1.282 2.423 -0.777", "Si 0.200 2.663 -0.162", "O 1.422 2.584 -1.217", "O 0.505 1.701 1.116", "O -1.793 -0.138 -1.209", "Si -1.071 -1.067 -2.371", "F 0.175 4.205 0.309", "F -2.290 -1.136 1.029", "N -0.072 -2.556 1.323", "O 1.936 -0.618 0.800", "O -1.459 0.774 2.564", "O 2.518 0.212 -1.762", "H -1.532 1.477 -0.974", "H 1.840 1.707 -1.452", "H -0.267 1.392 1.691", "H -2.066 -1.924 -3.066", "H -0.032 -1.943 -1.771", "H -0.456 -0.139 -3.346", "H 2.420 -0.204 -0.871", "H 0.011 -2.956 2.263", "H -0.029 -3.316 0.636", "H -2.026 -0.554 -0.307", "H -0.992 -2.038 1.229", "H 2.695 -0.646 1.402", "H 1.478 0.238 0.989", "H -1.847 0.048 1.997", "H -2.174 1.416 2.691", "H 3.474 0.286 -1.905", "H 0.715 -1.890 1.154"]}, "run_times": ["search by a learned potential (OrbMol-v2) plus a model of solvation (29 atoms): 886 s on 32 vCPUs (AMD EPYC).", "convergence of saddles, with the descents to their ends, by B3LYP-D4 in C-PCM water, in PySCF, 5 runs (29 atoms): 592 to 1,014 s each on 8 vCPUs (AMD EPYC).", "relaxation of the lowest candidates by B3LYP-D4 in C-PCM water, in PySCF, 5 runs (29 atoms): 74 to 505 s each on 8 vCPUs (AMD EPYC, Intel Xeon).", "vibrations by B3LYP-D4 in C-PCM water, in PySCF, 7 runs (29 atoms): 502 to 631 s each on 32 vCPUs (AMD EPYC, Intel Xeon).", "search by a learned potential (OrbMol-v2) plus a model of solvation, 2 runs (12 to 17 atoms): 74 to 483 s each on 16 vCPUs (AMD EPYC).", "relaxation of the lowest candidates by B3LYP-D4 in C-PCM water, in PySCF, 5 runs (2 to 17 atoms): 12 to 195 s each on 4 vCPUs (AMD EPYC).", "vibrations by B3LYP-D4 in C-PCM water, in PySCF, 4 runs (2 to 12 atoms): 7 to 177 s each on 4 vCPUs (AMD EPYC).", "vibrations by B3LYP-D4 in C-PCM water, in PySCF (17 atoms): 161 s on 16 vCPUs (AMD EPYC).", "search by a learned potential (OrbMol-v2) plus a model of solvation, 3 runs (2 to 8 atoms): 11 to 142 s each on 4 vCPUs (AMD EPYC).", "def2-TZVPD single points in PySCF, in four functionals in SMD water, and in ωB97M-V also in C-PCM and a vacuum, 7 runs (29 atoms): 509 to 599 s each on 8 vCPUs (AMD EPYC).", "def2-TZVPD single points in PySCF, in four functionals in SMD water, and in ωB97M-V also in C-PCM and a vacuum, 5 runs (2 to 17 atoms): 11 to 171 s each on 4 vCPUs (AMD EPYC)."]}